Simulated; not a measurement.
{"material": "amorphous Y₀.₇Al₀.₃O₁.₀₉N₀.₂₇ on GaSb", "family": "amorphous insulators on silicon, germanium and other cubic channels", "design": {"channel": "GaSb", "host": "Y", "guest": "Al", "share": 0.3, "nitrogen": 0.2}, "what": "one periodic stack of amorphous Y₀.₇Al₀.₃O₁.₀₉N₀.₂₇ and GaSb(001), with two interfaces", "formula": "Al21Ga48Y48N21O84Sb40", "method": "A stack is periodic, with two abrupt interfaces on GaSb(001), and has no native oxide, interlayer, hydrogen or fixed charge. Both of the channel's faces end in Ga. The insulator has just enough extra anions to take the electrons of the faces' cut bonds. The insulator was melted and quenched between the faces by the learned potential PET-MAD, with every mass set to 25 u, under restraints that keep the channel whole, its back bonds free of anions, the anions apart and the film unpolarised. Then r²SCAN relaxed it for up to about eight steps at one k-point, with the channel's inner planes held, and lined up the two sides by the potentials at their atoms. The insulator's edges are medians over 6 cells of the glass alone, which PET-MAD quenched and r²SCAN relaxed. They are from PBE0 with 1/ε∞ of exact exchange, in one snapshot of PET-MAD's zero-point and 300 K vibrations. The channel's edges are HSE06's at r²SCAN's lattice, with the valence edge raised as spin–orbit coupling raises r²SCAN's. The code is our DFT code, but for the channel's lattice and spin–orbit shift and the glass's ε∞, which are VASP's.", "check_against_measurements": {"summary": "This method failed its check, against internal photoemission from one group on 12 channels and photoemission from seven groups on silicon. Between channels, a change in the insulator's conduction edge over the channel's valence edge was 0.68 eV off (root mean square), where 0.5 was allowed and predicting no change gives 0.70. A change of insulator was 0.69 eV off for electrons, against 0.64, and 0.87 for holes, against 0.92. Without silica, both were about twice as far off as predicting no change. Against internal photoemission, the conduction edges of insulators other than silica lay 0.5 eV too low on silicon, on average, and 0.5 eV too high on germanium. Barriers for holes were 0.7 eV too high on average, and Al₂O₃'s and HfO₂'s on silicon 0.9 to 2.3 eV too high. Nine of the alloy channels weren't compared, SiGe among them. The channel's gap, which the barrier for electrons subtracts, is unchecked, as are the density, the permittivity and the bonds.", "properties": {}}, "caveats": ["The potential feels no long-range field, and it sets where the ions near the interface end up, and so the interface's dipole. Melting eight pairs again in r²SCAN moved their mean barriers by up to 0.7 eV, and the standard errors leave that out.", "A stack has a gap if r²SCAN gives it over 0.3 eV at its one k-point. The others are averaged in, and the mean is unsound if they are the majority.", "By our own rule, a cell is partly crystallised if its cations' strongest Bragg peak is over half a perfect crystal's. Glassy ones have 0.15 to 0.4 of it, and some lie between.", "The hybrid's gaps of these glasses can miss those of real films by about 2 eV either way. Silica's is 9.9 eV against a measured 8.9 (Afanas'ev and Stesmans, 2000)."], "this_stack": {"electron_barrier_ev": 2.179, "hole_barrier_ev": 1.763, "r2scan_gap_at_one_k_point_ev": 1.107}, "mean_of_all_stacks": {"electron_barrier_ev": 1.93, "hole_barrier_ev": 2.015, "percent_with_a_gap": 100.0}, "partly_crystallised": false, "strongest_bragg_peak_of_the_cations": 0.272, "mean_atom_of_the_channel_faces": {"bonds_to_insulator_anions": 1.75, "bonds_to_insulator_cations": 0.0, "bonds_along_the_face": 0.125, "share_with_under_four_bonds": 0.125}, "largest_force_left_ev_angstrom": 3.211, "quench_ps": 13.8, "structure_from_learned_potential": {"lattice_angstrom": [[12.272, 0.0, 0.0], [0.0, 12.272, 0.0], [0.0, 0.0, 34.129]], "sites_fractional": [["Ga", 0.0492, 0.0246, 0.4579], ["Ga", 0.2408, 0.2494, 0.4487], ["Ga", 0.014, 0.5336, 0.4548], ["Ga", 0.227, 0.7049, 0.4473], ["Ga", 0.5616, 0.0636, 0.4554], ["Ga", 0.7442, 0.2491, 0.4417], ["Ga", 0.5389, 0.5037, 0.4601], ["Ga", 0.7224, 0.7318, 0.4557], ["Sb", 0.1175, 0.3841, 0.4071], ["Sb", 0.3826, 0.1257, 0.4094], ["Sb", 0.1429, 0.8815, 0.4078], ["Sb", 0.3847, 0.6077, 0.4098], ["Sb", 0.6201, 0.3784, 0.4017], ["Sb", 0.8866, 0.1139, 0.409], ["Sb", 0.6236, 0.8839, 0.4116], ["Sb", 0.8694, 0.6307, 0.4062], ["Ga", 0.9973, 0.249, 0.3611], ["Ga", 0.2578, 0.0047, 0.3599], ["Ga", 0.0026, 0.7556, 0.3621], ["Ga", 0.2529, 0.4992, 0.3605], ["Ga", 0.4961, 0.2495, 0.3593], ["Ga", 0.7529, 0.9969, 0.3614], ["Ga", 0.498, 0.7507, 0.3627], ["Ga", 0.7517, 0.5029, 0.3594], ["Sb", 0.125, 0.125, 0.3146], ["Sb", 0.375, 0.375, 0.3146], ["Sb", 0.125, 0.625, 0.3146], ["Sb", 0.375, 0.875, 0.3146], ["Sb", 0.625, 0.125, 0.3146], ["Sb", 0.875, 0.375, 0.3146], ["Sb", 0.625, 0.625, 0.3146], ["Sb", 0.875, 0.875, 0.3146], ["Ga", 0.0, 0.0, 0.2697], ["Ga", 0.25, 0.25, 0.2697], ["Ga", 0.0, 0.5, 0.2697], ["Ga", 0.25, 0.75, 0.2697], ["Ga", 0.5, 0.0, 0.2697], ["Ga", 0.75, 0.25, 0.2697], ["Ga", 0.5, 0.5, 0.2697], ["Ga", 0.75, 0.75, 0.2697], ["Sb", 0.125, 0.375, 0.2247], ["Sb", 0.375, 0.125, 0.2247], ["Sb", 0.125, 0.875, 0.2247], ["Sb", 0.375, 0.625, 0.2247], ["Sb", 0.625, 0.375, 0.2247], ["Sb", 0.875, 0.125, 0.2247], ["Sb", 0.625, 0.875, 0.2247], ["Sb", 0.875, 0.625, 0.2247], ["Ga", 0.0, 0.25, 0.1798], ["Ga", 0.25, 0.0, 0.1798], ["Ga", 0.0, 0.75, 0.1798], ["Ga", 0.25, 0.5, 0.1798], ["Ga", 0.5, 0.25, 0.1798], ["Ga", 0.75, 0.0, 0.1798], ["Ga", 0.5, 0.75, 0.1798], ["Ga", 0.75, 0.5, 0.1798], ["Sb", 0.125, 0.125, 0.1348], ["Sb", 0.375, 0.375, 0.1348], ["Sb", 0.125, 0.625, 0.1348], ["Sb", 0.375, 0.875, 0.1348], ["Sb", 0.625, 0.125, 0.1348], ["Sb", 0.875, 0.375, 0.1348], ["Sb", 0.625, 0.625, 0.1348], ["Sb", 0.875, 0.875, 0.1348], ["Ga", 0.001, 0.0031, 0.0928], ["Ga", 0.2475, 0.252, 0.089], ["Ga", 0.0017, 0.5016, 0.09], ["Ga", 0.252, 0.7515, 0.089], ["Ga", 0.4944, 0.0085, 0.088], ["Ga", 0.735, 0.2601, 0.0897], ["Ga", 0.4974, 0.5067, 0.0873], ["Ga", 0.7502, 0.7468, 0.0906], ["Sb", 0.125, 0.3805, 0.0439], ["Sb", 0.3735, 0.1427, 0.0397], ["Sb", 0.1237, 0.8826, 0.047], ["Sb", 0.3735, 0.6333, 0.0408], ["Sb", 0.6198, 0.3883, 0.0381], ["Sb", 0.8655, 0.1247, 0.0542], ["Sb", 0.6291, 0.8782, 0.047], ["Sb", 0.8908, 0.64, 0.0461], ["Ga", 0.9688, 0.265, 0.01], ["Ga", 0.2459, 0.0031, 0.0004], ["Ga", 0.9585, 0.8253, 0.0002], ["Ga", 0.2274, 0.5184, 0.9947], ["Ga", 0.4431, 0.3209, 0.9922], ["Ga", 0.8023, 0.9533, 0.0104], ["Ga", 0.5264, 0.747, 0.9991], ["Ga", 0.7947, 0.4914, 0.0029], ["Al", 0.0853, 0.5407, 0.7692], ["Y", 0.0357, 0.7383, 0.6056], ["O", 0.0082, 0.9443, 0.5011], ["O", 0.7989, 0.4309, 0.6536], ["Y", 0.6295, 0.0627, 0.9142], ["O", 0.2494, 0.5151, 0.8684], ["Y", 0.0007, 0.9474, 0.7905], ["N", 0.0739, 0.6926, 0.7728], ["N", 0.9447, 0.8745, 0.732], ["O", 0.5704, 0.085, 0.6497], ["O", 0.6291, 0.6028, 0.6478], ["Al", 0.2105, 0.6217, 0.8361], ["Y", 0.6099, 0.2775, 0.5321], ["Y", 0.105, 0.1203, 0.9165], ["O", 0.1206, 0.7686, 0.5488], ["O", 0.977, 0.4781, 0.8961], ["O", 0.8264, 0.347, 0.4693], ["O", 0.3237, 0.0118, 0.5407], ["Y", 0.3529, 0.4204, 0.5393], ["O", 0.2687, 0.9185, 0.8739], ["O", 0.7825, 0.6281, 0.8076], ["O", 0.7629, 0.0233, 0.9656], ["N", 0.8825, 0.8585, 0.8271], ["N", 0.0581, 0.3427, 0.6638], ["Y", 0.425, 0.9701, 0.668], ["N", 0.1173, 0.1084, 0.5775], ["N", 0.294, 0.3188, 0.5911], ["N", 0.4635, 0.0949, 0.7172], ["Y", 0.2416, 0.0786, 0.8314], ["O", 0.9011, 0.5691, 0.7153], ["N", 0.0889, 0.7144, 0.6791], ["Al", 0.5633, 0.4386, 0.7817], ["O", 0.4951, 0.8158, 0.6393], ["Y", 0.3187, 0.3838, 0.8227], ["N", 0.7417, 0.9751, 0.8757], ["O", 0.1381, 0.4815, 0.7242], ["Y", 0.8793, 0.2703, 0.6676], ["Y", 0.9274, 0.9382, 0.6681], ["Y", 0.7814, 0.6608, 0.6729], ["O", 0.8496, 0.0877, 0.6503], ["Y", 0.514, 0.0327, 0.7757], ["O", 0.0903, 0.6632, 0.4625], ["O", 0.5312, 0.4356, 0.5103], ["Y", 0.9834, 0.2857, 0.4923], ["Y", 0.3679, 0.4596, 0.6366], ["O", 0.367, 0.1441, 0.7948], ["Al", 0.5015, 0.8052, 0.9106], ["O", 0.2183, 0.5321, 0.5335], ["O", 0.9124, 0.2935, 0.601], ["Y", 0.3327, 0.5159, 0.7323], ["O", 0.5621, 0.5845, 0.7918], ["Al", 0.2334, 0.7401, 0.6646], ["O", 0.5437, 0.9767, 0.5824], ["O", 0.3119, 0.1218, 0.8917], ["O", 0.911, 0.6227, 0.6328], ["O", 0.6515, 0.6019, 0.4714], ["O", 0.0521, 0.4954, 0.5917], ["Y", 0.4367, 0.2154, 0.6152], ["O", 0.9059, 0.17, 0.5309], ["N", 0.1213, 0.7243, 0.8655], ["Y", 0.494, 0.7449, 0.8079], ["Al", 0.3407, 0.251, 0.913], ["Y", 0.1026, 0.2907, 0.6032], ["Y", 0.4929, 0.6802, 0.686], ["O", 0.4801, 0.5026, 0.6928], ["O", 0.6379, 0.8778, 0.7948], ["N", 0.4817, 0.9507, 0.9214], ["O", 0.0721, 0.0714, 0.8513], ["O", 0.7321, 0.4484, 0.8877], ["Y", 0.8588, 0.3595, 0.9204], ["Al", 0.6927, 0.8677, 0.843], ["O", 0.6417, 0.7598, 0.5744], ["Y", 0.7947, 0.4405, 0.8252], ["O", 0.1729, 0.2859, 0.8296], ["O", 0.8048, 0.5584, 0.9549], ["Y", 0.7541, 0.869, 0.741], ["O", 0.0292, 0.9152, 0.6152], ["O", 0.905, 0.7466, 0.5629], ["Y", 0.682, 0.6246, 0.9064], ["Y", 0.8883, 0.8734, 0.8933], ["Y", 0.7055, 0.0337, 0.6117], ["O", 0.3867, 0.3553, 0.8815], ["O", 0.1808, 0.9162, 0.8004], ["O", 0.3076, 0.2981, 0.4931], ["O", 0.1267, 0.1539, 0.4764], ["O", 0.7819, 0.1975, 0.9213], ["Y", 0.5644, 0.3653, 0.8939], ["Al", 0.1572, 0.3434, 0.7025], ["O", 0.6867, 0.032, 0.729], ["O", 0.4601, 0.253, 0.9446], ["Y", 0.7764, 0.1913, 0.7584], ["O", 0.4008, 0.6817, 0.7444], ["N", 0.2277, 0.9739, 0.9495], ["Y", 0.0282, 0.5299, 0.6708], ["O", 0.88, 0.3712, 0.9877], ["O", 0.7054, 0.1757, 0.5755], ["O", 0.5305, 0.5277, 0.9152], ["O", 0.5906, 0.1942, 0.8733], ["Y", 0.6263, 0.4103, 0.673], ["N", 0.7967, 0.259, 0.8248], ["N", 0.9023, 0.3048, 0.7327], ["O", 0.3291, 0.06, 0.6288], ["O", 0.678, 0.7014, 0.7301], ["Y", 0.8657, 0.4776, 0.5957], ["O", 0.3051, 0.7266, 0.8216], ["Y", 0.9649, 0.0156, 0.5586], ["Al", 0.3425, 0.9888, 0.9121], ["Al", 0.772, 0.7973, 0.5535], ["O", 0.9849, 0.1684, 0.9693], ["Y", 0.8868, 0.1258, 0.8559], ["Al", 0.2109, 0.8279, 0.8407], ["O", 0.2035, 0.2795, 0.9258], ["O", 0.4052, 0.5627, 0.5809], ["O", 0.3175, 0.6214, 0.6685], ["O", 0.4673, 0.1838, 0.5528], ["O", 0.2973, 0.7343, 0.4933], ["N", 0.5927, 0.7665, 0.8674], ["Al", 0.8274, 0.2425, 0.5647], ["Y", 0.3744, 0.8836, 0.4985], ["O", 0.0052, 0.7945, 0.9499], ["O", 0.3718, 0.7292, 0.9169], ["O", 0.9873, 0.253, 0.8909], ["N", 0.1786, 0.6034, 0.9537], ["Y", 0.2787, 0.8087, 0.7555], ["O", 0.8581, 0.6938, 0.8914], ["O", 0.5965, 0.3786, 0.8284], ["Y", 0.9712, 0.6183, 0.9325], ["N", 0.9665, 0.4635, 0.7908], ["O", 0.9305, 0.1107, 0.7864], ["Al", 0.6481, 0.2392, 0.8294], ["O", 0.5141, 0.9964, 0.5006], ["O", 0.2272, 0.7759, 0.6145], ["O", 0.3005, 0.8468, 0.6923], ["Y", 0.21, 0.9645, 0.5971], ["Al", 0.525, 0.8351, 0.5885], ["O", 0.2991, 0.36, 0.69], ["Y", 0.1964, 0.7778, 0.9276], ["Al", 0.4694, 0.0433, 0.5467], ["Al", 0.692, 0.6039, 0.7688], ["O", 0.7826, 0.8411, 0.6727], ["N", 0.5286, 0.377, 0.619], ["Y", 0.9913, 0.7616, 0.5071], ["N", 0.7129, 0.4555, 0.7589], ["O", 0.2162, 0.5258, 0.7951], ["O", 0.7919, 0.7701, 0.5012], ["N", 0.4238, 0.3915, 0.7692], ["O", 0.681, 0.2438, 0.6981], ["O", 0.582, 0.7375, 0.951], ["Y", 0.7855, 0.5008, 0.5027], ["O", 0.1712, 0.2517, 0.7425], ["N", 0.9722, 0.5012, 0.5071], ["Y", 0.3598, 0.2338, 0.7395], ["O", 0.1011, 0.3307, 0.5368], ["O", 0.3536, 0.4367, 0.9769], ["O", 0.746, 0.5635, 0.5603], ["Al", 0.8672, 0.1078, 0.9467], ["O", 0.7979, 0.9347, 0.5699], ["Al", 0.0889, 0.4771, 0.5413], ["Y", 0.3559, 0.5479, 0.9198], ["Al", 0.6042, 0.1219, 0.6981], ["Y", 0.9413, 0.6869, 0.8254], ["Y", 0.1146, 0.3772, 0.8821], ["Y", 0.589, 0.5759, 0.5861], ["Y", 0.2348, 0.1785, 0.5358], ["Al", 0.0223, 0.7456, 0.7263], ["O", 0.9476, 0.0305, 0.9147], ["Y", 0.2814, 0.6882, 0.5576], ["O", 0.42, 0.8091, 0.5535], ["O", 0.6416, 0.18, 0.4762], ["O", 0.7686, 0.3608, 0.5449], ["O", 0.6134, 0.175, 0.7866], ["Al", 0.8663, 0.4475, 0.7441], ["O", 0.4113, 0.8891, 0.7821], ["Y", 0.0262, 0.2745, 0.7808]]}, "structure_after_r2scan": {"lattice_angstrom": [[12.272, 0.0, 0.0], [0.0, 12.272, 0.0], [0.0, 0.0, 34.129]], "sites_fractional": [["Ga", 0.0462, 0.0135, 0.4578], ["Ga", 0.2332, 0.2382, 0.4486], ["Ga", 0.0122, 0.5248, 0.4525], ["Ga", 0.2257, 0.6963, 0.4474], ["Ga", 0.5467, 0.0473, 0.4512], ["Ga", 0.7397, 0.2352, 0.4371], ["Ga", 0.5411, 0.4912, 0.4572], ["Ga", 0.7206, 0.7222, 0.4538], ["Sb", 0.1185, 0.3779, 0.4063], ["Sb", 0.3772, 0.1242, 0.4069], ["Sb", 0.1438, 0.8755, 0.4076], ["Sb", 0.3837, 0.6013, 0.4092], ["Sb", 0.6213, 0.3718, 0.3984], ["Sb", 0.8876, 0.1059, 0.4074], ["Sb", 0.6235, 0.8757, 0.4097], ["Sb", 0.8692, 0.6266, 0.405], ["Ga", 0.996, 0.2463, 0.361], ["Ga", 0.2549, 0.0011, 0.3595], ["Ga", 0.0018, 0.7544, 0.3623], ["Ga", 0.2515, 0.4961, 0.36], ["Ga", 0.4923, 0.2466, 0.3581], ["Ga", 0.7508, 0.9932, 0.3609], ["Ga", 0.495, 0.7476, 0.3627], ["Ga", 0.7513, 0.502, 0.3585], ["Sb", 0.125, 0.125, 0.3146], ["Sb", 0.375, 0.375, 0.3146], ["Sb", 0.125, 0.625, 0.3146], ["Sb", 0.375, 0.875, 0.3146], ["Sb", 0.625, 0.125, 0.3146], ["Sb", 0.875, 0.375, 0.3146], ["Sb", 0.625, 0.625, 0.3146], ["Sb", 0.875, 0.875, 0.3146], ["Ga", 0.0, 0.0, 0.2697], ["Ga", 0.25, 0.25, 0.2697], ["Ga", 0.0, 0.5, 0.2697], ["Ga", 0.25, 0.75, 0.2697], ["Ga", 0.5, 0.0, 0.2697], ["Ga", 0.75, 0.25, 0.2697], ["Ga", 0.5, 0.5, 0.2697], ["Ga", 0.75, 0.75, 0.2697], ["Sb", 0.125, 0.375, 0.2247], ["Sb", 0.375, 0.125, 0.2247], ["Sb", 0.125, 0.875, 0.2247], ["Sb", 0.375, 0.625, 0.2247], ["Sb", 0.625, 0.375, 0.2247], ["Sb", 0.875, 0.125, 0.2247], ["Sb", 0.625, 0.875, 0.2247], ["Sb", 0.875, 0.625, 0.2247], ["Ga", 0.0, 0.25, 0.1798], ["Ga", 0.25, 0.0, 0.1798], ["Ga", 0.0, 0.75, 0.1798], ["Ga", 0.25, 0.5, 0.1798], ["Ga", 0.5, 0.25, 0.1798], ["Ga", 0.75, 0.0, 0.1798], ["Ga", 0.5, 0.75, 0.1798], ["Ga", 0.75, 0.5, 0.1798], ["Sb", 0.125, 0.125, 0.1348], ["Sb", 0.375, 0.375, 0.1348], ["Sb", 0.125, 0.625, 0.1348], ["Sb", 0.375, 0.875, 0.1348], ["Sb", 0.625, 0.125, 0.1348], ["Sb", 0.875, 0.375, 0.1348], ["Sb", 0.625, 0.625, 0.1348], ["Sb", 0.875, 0.875, 0.1348], ["Ga", 0.998, 0.0047, 0.0911], ["Ga", 0.2487, 0.2487, 0.0886], ["Ga", 0.0052, 0.497, 0.0904], ["Ga", 0.2537, 0.7498, 0.0893], ["Ga", 0.4956, 0.0068, 0.0876], ["Ga", 0.7378, 0.2543, 0.0881], ["Ga", 0.5001, 0.504, 0.0867], ["Ga", 0.7508, 0.7454, 0.0903], ["Sb", 0.1216, 0.3721, 0.0431], ["Sb", 0.3713, 0.1348, 0.0387], ["Sb", 0.1238, 0.8778, 0.047], ["Sb", 0.3689, 0.6254, 0.0404], ["Sb", 0.6195, 0.381, 0.0367], ["Sb", 0.8565, 0.1129, 0.0476], ["Sb", 0.6268, 0.8727, 0.0448], ["Sb", 0.8883, 0.6282, 0.0465], ["Ga", 0.9682, 0.2552, 0.0071], ["Ga", 0.25, 0.9887, 0.9987], ["Ga", 0.965, 0.7996, 0.0027], ["Ga", 0.2274, 0.5057, 0.9939], ["Ga", 0.4409, 0.3089, 0.9925], ["Ga", 0.8045, 0.9263, 0.0064], ["Ga", 0.5238, 0.7348, 0.9986], ["Ga", 0.794, 0.4794, 0.0015], ["Al", 0.0826, 0.5352, 0.7705], ["Y", 0.0281, 0.7282, 0.6053], ["O", 0.0081, 0.9313, 0.501], ["O", 0.7907, 0.4204, 0.653], ["Y", 0.6451, 0.0285, 0.9049], ["O", 0.2563, 0.5043, 0.8681], ["Y", 0.9938, 0.9368, 0.7928], ["N", 0.0614, 0.6863, 0.7734], ["N", 0.9318, 0.8668, 0.7347], ["O", 0.5677, 0.0768, 0.6488], ["O", 0.6239, 0.5918, 0.6474], ["Al", 0.2147, 0.6118, 0.8372], ["Y", 0.621, 0.2593, 0.5252], ["Y", 0.1136, 0.1061, 0.9153], ["O", 0.1106, 0.7352, 0.5475], ["O", 0.9739, 0.4591, 0.8951], ["O", 0.8072, 0.3326, 0.4697], ["O", 0.3197, 0.0087, 0.5432], ["Y", 0.3575, 0.4038, 0.5382], ["O", 0.2717, 0.9095, 0.8706], ["O", 0.78, 0.6516, 0.8043], ["O", 0.7821, 0.9681, 0.9536], ["N", 0.8499, 0.8839, 0.8377], ["N", 0.0542, 0.3376, 0.6641], ["Y", 0.423, 0.9631, 0.6699], ["N", 0.1102, 0.0983, 0.5789], ["N", 0.291, 0.3026, 0.5886], ["N", 0.4629, 0.0926, 0.7168], ["Y", 0.2438, 0.0641, 0.83], ["O", 0.8941, 0.558, 0.7148], ["N", 0.081, 0.7128, 0.6802], ["Al", 0.5635, 0.4301, 0.7836], ["O", 0.4945, 0.8104, 0.6398], ["Y", 0.3193, 0.3735, 0.8227], ["N", 0.7762, 0.9499, 0.8608], ["O", 0.1321, 0.4746, 0.7256], ["Y", 0.8738, 0.2627, 0.6688], ["Y", 0.9235, 0.9287, 0.669], ["Y", 0.777, 0.6456, 0.6723], ["O", 0.8456, 0.0773, 0.6495], ["Y", 0.5116, 0.0252, 0.7752], ["O", 0.086, 0.6565, 0.4592], ["O", 0.5378, 0.4182, 0.506], ["Y", 0.9698, 0.2749, 0.4923], ["Y", 0.3613, 0.4472, 0.6372], ["O", 0.3669, 0.1335, 0.7937], ["Al", 0.5059, 0.7895, 0.9083], ["O", 0.219, 0.5118, 0.5306], ["O", 0.9096, 0.281, 0.6025], ["Y", 0.3302, 0.5065, 0.7324], ["O", 0.5603, 0.5758, 0.7936], ["Al", 0.2255, 0.732, 0.664], ["O", 0.5391, 0.9673, 0.5798], ["O", 0.3115, 0.108, 0.8913], ["O", 0.9092, 0.609, 0.6325], ["O", 0.6518, 0.5908, 0.4679], ["O", 0.0491, 0.4807, 0.5887], ["Y", 0.4394, 0.2039, 0.6134], ["O", 0.9012, 0.1559, 0.5312], ["N", 0.1197, 0.7135, 0.8644], ["Y", 0.4892, 0.7373, 0.8063], ["Al", 0.3421, 0.2362, 0.9132], ["Y", 0.0989, 0.284, 0.6038], ["Y", 0.4899, 0.6712, 0.6862], ["O", 0.4734, 0.4955, 0.6919], ["O", 0.634, 0.8572, 0.7925], ["N", 0.4917, 0.9388, 0.9137], ["O", 0.0735, 0.0569, 0.847], ["O", 0.7327, 0.4267, 0.8902], ["Y", 0.8624, 0.3286, 0.9176], ["Al", 0.7042, 0.8319, 0.8377], ["O", 0.6336, 0.7493, 0.5729], ["Y", 0.7916, 0.4246, 0.8274], ["O", 0.1718, 0.281, 0.8306], ["O", 0.801, 0.5593, 0.9563], ["Y", 0.7434, 0.856, 0.7377], ["O", 0.0215, 0.9054, 0.6149], ["O", 0.897, 0.7416, 0.5625], ["Y", 0.6815, 0.6063, 0.9081], ["Y", 0.8843, 0.8512, 0.9031], ["Y", 0.7017, 0.023, 0.6111], ["O", 0.3872, 0.3376, 0.8805], ["O", 0.1745, 0.9032, 0.7988], ["O", 0.3027, 0.2847, 0.4924], ["O", 0.1185, 0.1451, 0.4741], ["O", 0.7901, 0.1618, 0.9196], ["Y", 0.5633, 0.3448, 0.8956], ["Al", 0.1506, 0.3361, 0.7039], ["O", 0.6839, 0.0205, 0.7266], ["O", 0.4604, 0.2432, 0.9443], ["Y", 0.7798, 0.1763, 0.7583], ["O", 0.3973, 0.6724, 0.7438], ["N", 0.2381, 0.9515, 0.9481], ["Y", 0.0256, 0.5242, 0.6727], ["O", 0.8825, 0.3628, 0.9825], ["O", 0.7033, 0.1633, 0.574], ["O", 0.5318, 0.5098, 0.9142], ["O", 0.6011, 0.1736, 0.8736], ["Y", 0.6197, 0.4006, 0.6743], ["N", 0.8047, 0.2476, 0.8258], ["N", 0.9007, 0.2995, 0.7347], ["O", 0.3279, 0.0532, 0.6309], ["O", 0.6658, 0.6869, 0.7271], ["Y", 0.8637, 0.464, 0.5958], ["O", 0.3036, 0.7183, 0.8202], ["Y", 0.9598, 0.0016, 0.5593], ["Al", 0.3484, 0.9733, 0.9096], ["Al", 0.7639, 0.7893, 0.5524], ["O", 0.9882, 0.1526, 0.9674], ["Y", 0.897, 0.1044, 0.8547], ["Al", 0.2079, 0.8172, 0.8397], ["O", 0.2067, 0.2649, 0.9273], ["O", 0.4027, 0.5466, 0.5801], ["O", 0.3073, 0.6114, 0.6677], ["O", 0.4765, 0.1792, 0.5499], ["O", 0.2941, 0.7205, 0.4938], ["N", 0.6031, 0.7517, 0.8672], ["Al", 0.8268, 0.2293, 0.5662], ["Y", 0.3612, 0.8725, 0.5036], ["O", 0.0065, 0.7726, 0.9505], ["O", 0.3733, 0.7168, 0.915], ["O", 0.9974, 0.235, 0.8901], ["N", 0.1766, 0.5825, 0.9508], ["Y", 0.2731, 0.7984, 0.7542], ["O", 0.8634, 0.6744, 0.8896], ["O", 0.5994, 0.3622, 0.8291], ["Y", 0.9706, 0.5955, 0.934], ["N", 0.9606, 0.4658, 0.7939], ["O", 0.9336, 0.0984, 0.7844], ["Al", 0.6562, 0.2245, 0.8301], ["O", 0.4981, 0.9866, 0.4975], ["O", 0.2171, 0.766, 0.6136], ["O", 0.2948, 0.8392, 0.6907], ["Y", 0.2059, 0.9609, 0.6009], ["Al", 0.5191, 0.8266, 0.5888], ["O", 0.2918, 0.3525, 0.6907], ["Y", 0.1955, 0.7603, 0.9273], ["Al", 0.4666, 0.0389, 0.5447], ["Al", 0.6878, 0.6004, 0.7692], ["O", 0.7822, 0.8268, 0.671], ["N", 0.5205, 0.3659, 0.6217], ["Y", 0.9839, 0.7474, 0.5065], ["N", 0.7127, 0.4513, 0.7618], ["O", 0.2132, 0.5193, 0.7954], ["O", 0.7862, 0.7575, 0.5002], ["N", 0.4257, 0.3822, 0.7686], ["O", 0.6826, 0.2346, 0.698], ["O", 0.5803, 0.7238, 0.9502], ["Y", 0.7804, 0.4908, 0.5029], ["O", 0.1655, 0.245, 0.7437], ["N", 0.9691, 0.4881, 0.5039], ["Y", 0.356, 0.2264, 0.7392], ["O", 0.0917, 0.3162, 0.5353], ["O", 0.354, 0.4253, 0.9762], ["O", 0.7413, 0.5498, 0.5606], ["Al", 0.8788, 0.0784, 0.9457], ["O", 0.7888, 0.9267, 0.5674], ["Al", 0.087, 0.4628, 0.5387], ["Y", 0.3596, 0.5351, 0.9202], ["Al", 0.6029, 0.1144, 0.6973], ["Y", 0.9436, 0.6608, 0.827], ["Y", 0.1204, 0.3672, 0.8848], ["Y", 0.585, 0.5652, 0.5869], ["Y", 0.2241, 0.1716, 0.5369], ["Al", 0.0131, 0.7407, 0.7273], ["O", 0.9635, 0.008, 0.9127], ["Y", 0.2746, 0.6684, 0.5584], ["O", 0.4097, 0.7953, 0.5562], ["O", 0.6344, 0.1613, 0.4691], ["O", 0.7751, 0.3483, 0.5446], ["O", 0.6219, 0.1569, 0.7883], ["Al", 0.8638, 0.4419, 0.7466], ["O", 0.4078, 0.8812, 0.7782], ["Y", 0.0229, 0.2672, 0.7836]]}, "definitions": "The barrier for holes is the channel's valence edge less the insulator's, and that for electrons is the insulator's conduction edge less the channel's. By our own rule, the glass's valence edge passes over one filled level for every 20 anions, which in oxides usually puts it 0.2 to 0.7 eV under the highest, and with nitrogen can put it further. Its conduction edge passes over up to as many empty levels that are spread over fewer than ten atoms.", "run_times": ["r²SCAN and HSE06 on the channel's crystal in our DFT code (8 atoms): 64 s on 16 vCPUs (AMD EPYC).", "melt, quench and vibrations of the glass with PET-MAD, 6 runs (104 atoms): 1,314 to 2,002 s each on 4 vCPUs (AMD EPYC, Intel Xeon).", "r²SCAN relaxation of the glass in our DFT code, 6 runs (104 atoms): 103 to 409 s each on 16 vCPUs (AMD EPYC, Intel Xeon).", "levels of the glass in our DFT code, once with HSE06 and twice with dielectric-dependent PBE0, 6 runs (104 atoms): 169 to 601 s each on 16 vCPUs (AMD EPYC, Intel Xeon).", "melt and quench of the insulator on the channel with PET-MAD, 10 runs (262 atoms): 1,198 to 1,635 s each on 16 vCPUs (AMD EPYC).", "r²SCAN relaxation of the stack in our DFT code, 10 runs (262 atoms): 307 to 799 s each on 16 vCPUs (AMD EPYC, Intel Xeon)."]}